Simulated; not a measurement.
{"formula": "ErFeO3", "space_group": "Pnma", "property": "relaxed structure and ground state", "method": {"name": "r²SCAN+D3", "program": "our DFT code", "in_general": "The crystal is relaxed with density functional theory in our DFT code, a plane-wave PAW code, using r²SCAN+D3, with spin. That is r²SCAN, a meta-GGA functional, with the D3(BJ) correction for dispersion forces. DFT starts from a learned potential's guess (PET-MAD or PET-OMat) where that lies near the starting structure, and from the starting structure too where the guess goes far. A few collinear magnetic orders are tried wherever a moment survives, and the relaxation keeps the starting symmetry unless such an order lowers it. All this is at 0 K, for perfectly ordered crystals, without zero-point energy, spin–orbit coupling or a Hubbard U. D3 adds an attraction between pairs of atoms, whose strength goes by their elements and their numbers of neighbours. It is used with Becke–Johnson damping and without its three-body term. D4 has one, but its pair terms differ too, since they depend on charges and have other fitted numbers. In the binding between layers, chains or molecules, that difference outweighed the triples in about half of 38 crystals that we compared. For some elements the pairs' strength can change abruptly with the number of neighbours, which put steps of up to 75 meV per atom in the energies of their measured crystals as we scaled the cells. Such steps turned up with Cr, Mn, Fe, Co, Ni, Ge, Mo, Tc, Ru, Pd, In, Sn, W, Re, Tl and Pb, though seldom with some of them.", "caveats": ["Holding 4f in the core leaves false steps in formation energy. Beyond La's own error against measurement, our sesquioxides in plain r²SCAN are bound too weakly by 0.4 eV for each Pr, 0.25 for Nd and 0.1 for Sm, and too strongly by up to 0.1 for Tb to Er and 0.2 for Tm.", "The steps are smaller in alloys. The energy above competing phases mostly cancels these steps. A frozen 4f shell overstates the lanthanides' contraction. In our r²SCAN tests against measured cells, insulators' volumes were typically 2% too large with Pr or Nd and 1 to 2% too small with Dy to Tm, against 0.5% too large with Y, La or Lu.", "Our PAW files hold the 4f electrons of Er in the core, as those of a trivalent ion, so its 4f moments and levels are left out unless a method treats that shell by name."]}, "notes": ["Er is calculated as trivalent, with its 4f electrons held in the core, so their moment and levels are left out. Its PAW file is pslibrary's, regenerated by Quantum ESPRESSO 7.5's atomic code with an added f projector that was set by agreement with VASP.", "Holding 4f in the core leaves false steps in formation energy. Beyond La's own error against measurement, our sesquioxides in plain r²SCAN are bound too weakly by 0.4 eV for each Pr, 0.25 for Nd and 0.1 for Sm, and too strongly by up to 0.1 for Tb to Er and 0.2 for Tm. Gd's and Lu's, with 4f in the valence, are 0.15 and 0.2 too weak on that scale. The steps are smaller in alloys. The energy above competing phases mostly cancels these steps. A frozen 4f shell overstates the lanthanides' contraction. In our r²SCAN tests against measured cells, insulators' volumes were typically 2% too large with Pr or Nd and 1 to 2% too small with Dy to Tm, against 0.5% too large with Y, La or Lu.", "The dispersion term of r²SCAN+D3 can change abruptly with an atom's number of neighbours. As we scaled measured crystals' cells, this put steps of up to 43 meV per atom in the energies of some with Fe. We didn't check this crystal or its elements' references for such a step. One could make its cell and energy wrong."], "structure": {"cell": {"a": 5.565, "b": 7.532, "c": 5.197}, "sites": [["Er", "4c", 0.0735, 0.25, 0.4787], ["Fe", "4a", 0, 0, 0], ["O", "4c", 0.4572, 0.25, 0.6181], ["O", "8d", 0.1934, 0.56, 0.6898]], "relaxed_in": "r²SCAN+D3", "starting_structure": "a measured one from the Crystallography Open Database", "before_relaxation": {"space_group": "Pnma", "cell": {"a": 5.582, "b": 7.591, "c": 5.263}, "sites": [["Er", "4c", 0.0691, 0.25, 0.4815], ["Fe", "4a", 0, 0, 0], ["O", "4c", 0.4594, 0.25, 0.6137], ["O", "8d", 0.1941, 0.5573, 0.691]]}}, "values": {"volume_Å3_per_atom": 10.89, "density_g_per_cm3": 8.27, "formation_energy_eV_per_atom": -2.89, "band_gap_eV": 1.63, "least_direct_gap_eV": 1.63, "magnetic_order_without_4f_moments": "antiferromagnetic", "net_spin_moment_without_4f_moments_μB_per_formula_unit": 0.0, "largest_atomic_spin_moment_without_4f_moments_μB": 3.79}, "measured": ["Measured at an unlisted temperature: a = 5.582 Å, b = 7.591 Å and c = 5.263 Å (Marezio et al., Acta Crystallographica B 26, 2008, 1970; COD 2107087). The relaxed volume is 2.3% smaller. In the measured cell, the relaxed fractional coordinates put every atom within 0.03 Å of its measured place."], "notes_on_the_results": {"notes": ["Relaxed ErFeO₃: space group Pnma, 20 atoms in the primitive cell, 10.89 Å³ per atom, 8.27 g/cm³", "Neighbours: Er has 8 O at 2.19 to 2.66 Å [1 more O at 3.17 Å]. Fe has 6 O (4 at 1.99 and 2 at 2.02 Å) [FeO₆ octahedron]. O1 has 2 Fe at 1.99 Å and 2 Er at 2.19 and 2.25 Å. O2 has 2 Fe at 1.99 and 2.02 Å (143° apart) and 3 Er (1 at 2.24, 1 at 2.45 and 1 at 2.66 Å). The shortest Er–Fe distance is 3.03 Å, Er–Er 3.66 Å and Fe–Fe 3.77 Å.", "Formation energy: −2.890 eV per atom, from hcp Er (space group P6_3/mmc, with weak ferromagnetic 5d moments in r²SCAN+D3), ferromagnetic bcc Fe (space group Im-3m) and O₂ molecules.", "Magnetism: antiferromagnetic, with no net moment. Spins are opposed in all of the Fe–Fe pairs at 3.77 Å and in all at 3.81 Å. The spins form alternating (110) layers, 2.2 Å apart. The pairs that O bridges at over 140° are Fe–O–Fe at 3.77 Å (141°) and 3.81 Å (143°), all opposed. The moments within atomic spheres, whose radii are about 0.4 of each atom's shortest bond and so grow with it, are Fe ±3.79 μB. Er's 4f moment is left out, since its 4f electrons are held in the core.", "This is the lowest state found from 18 collinear starts. On the structure relaxed from parallel spins, rougher runs with fewer k-points give the states these energies in meV per Fe, by the share of Fe–Fe pairs that are opposed: this order (all at 3.78 Å, all at 3.82 Å and none at 5.22 Å), −275; half at 3.78 Å, all at 3.82 Å and none at 5.22 Å, −240; none at 3.78 Å, all at 3.82 Å and none at 5.22 Å, −201; all at 3.78 Å, half at 3.82 Å and none at 5.22 Å, −196; parallel, 0. With each relaxed and with the full k-points, this state lies 285 meV per Fe below parallel spins. The list leaves out further states, from −193 up.", "Band gap (r²SCAN+D3): 1.63 eV, direct, at the zone-boundary point k = (0, 0.5, 0.5). Here k is in the reciprocal axes of the conventional cell."]}, "run_times": {"this_calculation": ["The learned potential PET-OMat, first guess at the structure, which DFT may not use (20 atoms): 5 s on 4 vCPUs (AMD EPYC).", "Our DFT code, r²SCAN+D3 single point, 5 runs (20 atoms): from 12 s (72 k-points, light settings) to 38 s (54 k-points, spin-polarised) on 4 vCPUs, summing to 2.0 min.", "Our DFT code, r²SCAN+D3 single point, 19 runs (spin-polarised): from 7 s (20 atoms, 72 k-points, light settings) to 49 s (40 atoms, 36 k-points, light settings) on 16 vCPUs, summing to 6.2 min.", "Our DFT code, r²SCAN+D3 relaxation, 2 runs (20 atoms, spin-polarised, 7 steps): 38 s (54 k-points) and 59 s (90 k-points) on 16 vCPUs (AMD EPYC).", "Our DFT code, r²SCAN+D3 single point with band energies, 2 runs (20 atoms, 200 k-points, spin-polarised): 48 s (bands at 10 k-points) and 49 s (bands at 101 k-points) on 16 vCPUs.", "s-dftd3, D3 dispersion energies at several volumes (20 atoms): 2 s on 4 vCPUs (Intel Xeon).", "Together these used 2.7 vCPU-hours."]}}